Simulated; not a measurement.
{"title": "A matched pair for the selective deposition of Mo: MoCl₅, with SiMe₂(NMe₂)₂ as the inhibitor, on Mo(110) and on Si₃N₄", "precursor": "MoCl₅ [molybdenum pentachloride]", "inhibitor": "SiMe₂(NMe₂)₂ [bis(dimethylamino)dimethylsilane]", "co-reactant": "H₂ [hydrogen]", "series": ["Selective deposition: each precursor, after SiMe₂(NMe₂)₂ [bis(dimethylamino)dimethylsilane], on two surfaces. The first is bare Mo(110), and the second is amorphous Si₃N₄ with 4.3 NH₂ and 4.3 NH per nm²", "Selective deposition: MoCl₅ [molybdenum pentachloride], after each inhibitor, on two surfaces. The first is bare Mo(110), and the second is amorphous Si₃N₄ with 4.3 NH₂ and 4.3 NH per nm²", "Selective deposition: MoCl₅ [molybdenum pentachloride], after SiMe₂(NMe₂)₂ [bis(dimethylamino)dimethylsilane], on two surfaces. The first is bare Mo(110), and the second is each member in turn"], "method": "Plane-wave PAW DFT, on periodic slabs. Learned potentials quenched any glass and proposed the poses and paths, and r²SCAN+rVV10 refined the lowest, so it gives the structures, bond lengths and charges. The other functionals' energies are single points on those structures, with hybrids only where the slab has a gap. A lower pose or path may exist, and only a few sorts of first reaction were searched. On a layer those were up to three sorts at what is left of the surface, and one attack on the inhibitor.", "known_errors": "Such calculations failed our test of whether they predict a measured selectivity. A kinetic rule, which we fixed beforehand, turned their energies into a call of growth on one surface, on the other, or with no selectivity. It was right for 22 of 50 published cases (44%), where always saying “no selectivity” is right for 25. Of the 25 selective cases it got 6 and had 3 backwards, and it called 9 of the other 25 selective. Where all the functionals agreed it was right for 19 of 38. On 24 further cases it got 11, as does that same guess. This tests the slabs, the energies and that rule together, and says nothing of any one energy's accuracy. The simpler comparisons of rates that are given here weren't tested themselves, and neither they nor the methods' agreement should be read as a forecast of whether or where a film grows. Each surface is one small, ideal patch, which is taken to stay as it is. A rate is that of the most reactive site that was found, however scarce, so a face with few such sites can seem as reactive as one with many. Steps, grain boundaries, dirt, later reactions, the precursor's decomposition in the gas and the growth of nuclei are left out, so a ratio of first steps' rates isn't a film's selectivity. This method's transition states missed our check against measurements: r²SCAN+rVV10 put 18 of 19, mostly of small molecules on silicon and metals, lower against the gas than experiments do, and was off by 0.38 eV on average (76% of their mean size, or 3.7 decades in a rate at 250 °C), and rev-vdW-DF2 by 0.30 eV (59%). A second check judged r²SCAN+rVV10's mean errors by pass marks that we fixed beforehand. Its measurements are mostly of small molecules, and its desorptions mostly of weakly bound ones, near 200 K. The 55 free-energy barriers to desorption from metals were 22% off, mostly too high, which passes, but is no better than guessing one value for all (rev-vdW-DF2 was 30% off, mostly too low, and misses). Without Au and Ag r²SCAN+rVV10's error is 32%, which would miss. The 31 on bare oxides and graphite were 18% off, which passes (rev-vdW-DF2 was 29% off, and misses). The 20 prefactors of desorption were 1.5 decades off, mostly too high, which only just passes, but is no better than guessing one value for all. The 16 free-energy barriers to a first reaction on metals were 26% off, mostly too low, which misses (rev-vdW-DF2 was 26% off, mostly too low, and misses). The 14 free-energy barriers to a layer's decomposition on metals were 51% off, mostly too high, which misses, and is no better than guessing one value for all (rev-vdW-DF2 was 50% off, and misses). The worst was four times too high, in a perfect layer that left its fragments no free site, and 3 more layers gave no value. The 10 chances that a precursor reacts at a collision were 4.2 decades off, too high in 8, which misses, and is no better than guessing one value for all (rev-vdW-DF2 was 4.0 decades off, too high in 8, and misses). About half of those references are our estimates from the dose that saturates a face, whereas the calculation is for its best site. The 12 chances that H₂ or CH₄ reacts at a collision with a metal were 1.6 decades off, too high in 12, which passes (rev-vdW-DF2 was 1.0 decades off, too high in 10, and passes). The 43 full layers' densities were 27% off, which misses. On metals the outcome was right for 42 of 43 molecules that react on heating, and 18 of 27 that leave whole, which misses. Another 5 of its slowest cases hadn't ended. No rate was checked for a precursor of Mo, Ru or Hf, on a native oxide, or for any precursor on a layer. The Si₃N₄ slab isn't in its lowest form. The values here count from the slab as it was prepared, unless they say otherwise.", "definitions": "Energies are electronic ones, in eV, with no zero-point term. A binding energy, a top and a reaction energy count from the surface and the molecule apart, and are negative where they lie lower. A reaction's top is its highest saddle, or what stands in for one, and its products may lie higher still. Its barrier is that top above the whole molecule's bound state, as it's given. No barrier was searched between that state and the gas or a path's start, so the desorption barrier is taken as the binding's size. A reaction's values are those of the site where its path was followed, and its product may lie lower at another. A table of the fastest reaction's rates takes each method's own fastest at each temperature. But on a layer each reaction's way in from the gas was followed too, and gives the top where it's the harder step. A layer's loss counts from the intact layer, with any co-reactant apart. It's that of one of the better-held molecules, so a weaker one may go sooner, and the last ones later. A method that has no value for it is given r²SCAN+rVV10's in the fates. Those and the uptakes are a freshly dosed layer's, before any co-reactant. A star marks what is bound to the surface, and ·H a molecule or ligand that has taken up a hydrogen.", "rates": {"about": "Rates are by transition-state theory, from each named method's energies on r²SCAN+rVV10's structures, with a value for each temperature. The spread is the range of the methods' logarithms. rev-vdW-DF2 and optB88-vdW are close kin, so their agreement shows little. Gases are ideal, with their translation, rigid rotation, symmetry number and spin. Calculated vibrations are r²SCAN+rVV10's harmonic ones, of the whole molecule and of the surface's light atoms that it engages. A small imaginary one counts as real, and any under 50 cm⁻¹ is raised to that. Vibrations from the clean face are r²SCAN+rVV10's harmonic ones for the same sort of state without the inhibitor, so they leave out any entropy that crowding takes. Estimated vibrations come from a rule of ours, which turns a gas's rigid motions into soft vibrations and is fitted to calculated ones, so their prefactors are only typical ones. On 919 calculated states, most of them outside that fit, it misses the free energy's thermal part by 12% on average (about 13-fold in a rate at 280 °C), and by far more with bulky ligands, so it's shifted to match a like calculated state where there is one. Every site is taken to cover 0.2 nm², to match the calculated one, to ignore its neighbours and to trap each molecule that strikes it while it's empty. Desorption follows from that by detailed balance. “At once” marks a constant over kT/h, about 10¹³ s⁻¹, where this theory fails and no spread is given. A reaction's rate is how fast an unreacted site is converted for good, if that were its only reaction. A product can fall back until its by-product leaves, or until a further step uses it up, which is assumed to take a second. Only the time that a site spends unreacted is counted, so a rate can exceed that step's. A reaction with no barrier, whose product lies below the bound molecule, is taken straight from the gas, with no wait as that molecule, so its rate is an upper limit. A layer's group that leaves as a molecule counts as lost only once it's in the gas. An H atom that splits off an arriving molecule on a metal is assumed not to return. The rate includes the wait for a molecule, so it can't exceed the collisions, and methods that all reach that limit may still differ on the barrier. Tunnelling, other conformers and a weakly bound molecule's free gliding are left out, so the spread isn't the whole error. These are single steps on an ideal face, and not rates of growth.", "celsius": [250, 400, 550], "pressures_Pa": {"inhibitor": 100, "co-reactant": 100}}, "surfaces": {"Mo(110)": {"is": "bare Mo(110)", "work_function_eV": {"r²SCAN+rVV10": 4.74}}, "Si₃N₄": {"is": "amorphous Si₃N₄ with 4.3 NH₂ and 4.3 NH per nm²", "note": "This is one patch of 1.2 nm² of one glass, whose sites differ from each other and from other patches'. Its top has tetrahedra that share an edge, which may be unusually reactive.", "slab's_band_edges_from_the_vacuum_eV": {"r²SCAN+rVV10": {"highest_filled": -4.53, "lowest_empty": -0.76}, "HSE06-D3(BJ)": {"highest_filled": -5.15, "lowest_empty": -0.75}}}}, "precursor_on_the_clean_surfaces": {"Mo(110)": {"cell": "1.12 nm², 64 atoms before the gas, 3×3 k-points and 510 eV", "doubts": ["Some of these results are doubtful; see the notes after them."], "whole_molecule": {"held_by": "4 bonds between its Mo and the face's Mo and 8 bonds between its Cl and the face's Mo", "shortest_distances_Å": {"its Mo to the face's Mo": 2.58, "its Cl to the face's Mo": 2.41}, "its_most_stretched_bond": "Mo–Cl, by 16%", "bader_charge_of_the_bound_molecule_e": -1.8, "binding_energy_eV": {"r²SCAN+rVV10": -6.78, "rev-vdW-DF2": -6.31, "optB88-vdW": -6.23, "spread": "0.55 eV (8%)"}, "vibrations": "calculated", "desorption": {"log10_prefactor_per_second_at_400_C": 17.4, "log10_rate_constant_per_second": {"r²SCAN+rVV10": [-46.6, -32.3, -23.3], "rev-vdW-DF2": [-42.0, -28.8, -20.4], "optB88-vdW": [-41.3, -28.2, -19.9], "spread": [5.3, 4.1, 3.4]}}}, "fastest_reaction_by_r²SCAN+rVV10_at_400_C": {"equation": "MoCl₅ → MoCl₄* + Cl*", "doubts": ["Some of these results are doubtful; see the notes after them."], "sort": "scission of its Mo–Cl bond", "bader_charge_of_the_gas's_atoms_at_its_end_e": -2.19, "reaction_energy_eV": {"r²SCAN+rVV10": -7.56, "rev-vdW-DF2": -6.98, "optB88-vdW": -6.85, "spread": "0.71 eV (9%)"}, "vibrations": "calculated", "notes_on_the_results": {"doubts": ["No barrier was found on the path to its product, so its rate is an upper limit."]}}, "notes_on_the_results": {"doubts": ["The search for poses also met a reacted state (MoCl₅ → MoCl₃* + Cl* + Cl*) at about -7.7 eV in r²SCAN+rVV10, below the bound molecule and every product on the surface that is given. No path to it is given, so the molecule may be held more firmly than these values and rates suggest."]}}, "Si₃N₄": {"cell": "1.16 nm², 105 atoms before the gas, 1×1 k-points and 510 eV", "doubts": ["Some of these results are doubtful; see the notes after them."], "whole_molecule": {"held_by": "1 bond between its Mo and the face's N and 2 hydrogen bonds between its Cl and the face's H", "shortest_distances_Å": {"its Mo to the face's N": 1.88, "its Cl to the face's H": 2.08}, "its_most_stretched_bond": "Mo–Cl, by 10%", "bader_charge_of_the_bound_molecule_e": -0.68, "binding_energy_eV": {"r²SCAN+rVV10": -2.49, "rev-vdW-DF2": -2.27, "optB88-vdW": -2.47, "HSE06-D3(BJ)": -2.83, "spread": "0.56 eV (22%)"}, "vibrations": "calculated", "desorption": {"log10_prefactor_per_second_at_400_C": 18.3, "log10_rate_constant_per_second": {"r²SCAN+rVV10": [-4.3, 0.8, 3.9], "rev-vdW-DF2": [-2.2, 2.4, 5.2], "optB88-vdW": [-4.1, 0.9, 4.1], "HSE06-D3(BJ)": [-7.5, -1.8, 1.9], "spread": [5.3, 4.2, 3.3]}}}, "fastest_reaction_by_r²SCAN+rVV10_at_400_C": {"equation": "N–H* + MoCl₅ → N–MoCl₄* + HCl", "sort": "exchange of its Cl with the face's N–H", "lengths_at_its_top_Å": {"N–H, parting": 3.25, "Mo–Cl, parting": 3.53, "Mo–N, forming": 1.92}, "vibrations": "calculated", "log10_prefactor_per_second_at_400_C": 12.4, "notes_on_the_results": {"doubts": ["At its path's end the HCl has given its proton to another atom, so its desorption energy includes its forming again."]}}, "other_reactions": [{"equation": "MoCl₅ → MoCl₅*, with new covalent bonds", "r²SCAN+rVV10": {"reaction_energy_eV": -1.59}, "notes_on_the_results": {"doubts": ["At 400 °C its product mostly falls back."]}}], "notes_on_the_results": {"doubts": ["One of the face's protons moved to, or well towards, another atom under the bound molecule. The binding includes that, and no barrier to it was searched for."]}}}, "inhibitor_on_the_clean_surfaces": {"Mo(110)": {"cell": "1.12 nm², 64 atoms before the gas, 3×3 k-points and 510 eV", "doubts": ["Some of these results are doubtful; see the notes after them."], "whole_molecule": {"held_by": "2 bonds between its N and the face's Mo, 2 bonds between its Si and the face's Mo and 2 bonds between its C and the face's Mo", "shortest_distances_Å": {"its N to the face's Mo": 2.25, "its Si to the face's Mo": 2.76, "its C to the face's Mo": 2.63}, "its_most_stretched_bond": "Si–N, by 16%", "bader_charge_of_the_bound_molecule_e": -0.75, "binding_energy_eV": {"r²SCAN+rVV10": -1.84, "rev-vdW-DF2": -1.55, "optB88-vdW": -1.46, "spread": "0.38 eV (21%)"}, "vibrations": "calculated", "desorption": {"log10_prefactor_per_second_at_400_C": 21.1, "log10_rate_constant_per_second": {"r²SCAN+rVV10": [3.5, 7.4, 9.9], "rev-vdW-DF2": [6.2, 9.6, 11.7], "optB88-vdW": [7.1, 10.3, 12.2], "spread": [3.6, 2.9, 2.3]}}}, "fastest_reaction_by_r²SCAN+rVV10_at_400_C": {"equation": "SiMe₂(NMe₂)₂ → C₆H₁₇N₂Si* + H*, by C–H scission", "doubts": ["Some of these results are doubtful; see the notes after them."], "sort": "scission of one of its C–H bonds", "lengths_at_its_top_Å": {"C–H, parting": 1.44}, "bader_charge_of_the_gas's_atoms_at_its_end_e": -1.15, "barrier_eV": {"r²SCAN+rVV10": 0.31, "rev-vdW-DF2": 0.27, "optB88-vdW": 0.23, "spread": "0.08 eV (26%)"}, "top_eV": {"r²SCAN+rVV10": -1.53, "rev-vdW-DF2": -1.28, "optB88-vdW": -1.23, "spread": "0.30 eV (20%)"}, "reaction_energy_eV": {"r²SCAN+rVV10": -2.79, "rev-vdW-DF2": -2.43, "optB88-vdW": -2.37, "spread": "0.42 eV (15%)"}, "vibrations": "calculated and estimated", "log10_prefactor_per_second_at_400_C": 13.3, "notes_on_the_results": {"doubts": ["Its reaction energy is that of a lower form of the product, to which no way was calculated."]}}, "log10_rate_of_the_fastest_reaction_per_site_per_second": {"r²SCAN+rVV10": [5.3, 5.2, 5.2], "rev-vdW-DF2": [5.3, 5.2, 5.0], "optB88-vdW": [5.3, 5.2, 4.8], "spread": [0.0, 0.0, 0.4]}, "other_reactions": [{"equation": "SiMe₂(NMe₂)₂ → SiMe₂(NMe₂)* + NMe₂*", "doubts": ["Some of these results are doubtful; see the notes after them."], "r²SCAN+rVV10": {"top_eV": -1.74, "reaction_energy_eV": -2.49}, "notes_on_the_results": {"doubts": ["At 400 °C its product mostly falls back.", "On its path the molecule comes near its periodic image, so the values include that contact."]}}], "notes_on_the_results": {"doubts": ["The bound molecule comes within 3.0 Å of its periodic image, so its energy includes that contact."]}}, "Si₃N₄": {"cell": "1.16 nm², 105 atoms before the gas, 1×1 k-points and 510 eV", "whole_molecule": {"held_by": "1 hydrogen bond between its N and the face's H", "shortest_distances_Å": {"its N to the face's H": 2.31}, "bader_charge_of_the_bound_molecule_e": 0.0, "binding_energy_eV": {"r²SCAN+rVV10": -0.75, "rev-vdW-DF2": -0.66, "optB88-vdW": -0.92, "HSE06-D3(BJ)": -0.81, "ωB97M-V": -0.87, "spread": "0.26 eV (35%)"}, "vibrations": "calculated", "desorption": {"log10_rate_constant_per_second": {"r²SCAN+rVV10": [12.0, "at once", "at once"], "rev-vdW-DF2": [12.9, "at once", "at once"], "optB88-vdW": [10.4, 12.1, 13.2], "HSE06-D3(BJ)": [11.5, 12.9, "at once"], "ωB97M-V": [11.0, 12.5, "at once"], "spread": [2.5, null, null]}}}, "fastest_reaction_by_r²SCAN+rVV10_at_400_C": {"equation": "N–H* + SiMe₂(NMe₂)₂ → N–SiMe₂(NMe₂)* + HNMe₂", "sort": "exchange of its NMe₂ with the face's N–H", "lengths_at_its_top_Å": {"N–H, parting": 1.69, "H–N, forming": 1.07, "Si–N, forming": 2.45}, "barrier_eV": {"r²SCAN+rVV10": 1.43, "rev-vdW-DF2": 1.38, "optB88-vdW": 1.43, "HSE06-D3(BJ)": 1.43}, "top_eV": {"r²SCAN+rVV10": 0.68, "rev-vdW-DF2": 0.72, "optB88-vdW": 0.5, "HSE06-D3(BJ)": 0.61, "ωB97M-V": 0.62, "spread": "0.22 eV (32%)"}, "reaction_energy_with_the_by_product_in_the_gas_eV": {"r²SCAN+rVV10": -0.47, "rev-vdW-DF2": -0.41, "optB88-vdW": -0.56, "HSE06-D3(BJ)": -0.62, "ωB97M-V": -0.55, "spread": "0.21 eV (45%)"}, "desorption_barrier_of_the_by_product_eV": {"r²SCAN+rVV10": 0.43, "rev-vdW-DF2": 0.41, "optB88-vdW": 0.52, "HSE06-D3(BJ)": 0.48, "ωB97M-V": 0.45, "spread": "0.11 eV (26%)"}, "vibrations": "calculated", "log10_prefactor_per_second_at_400_C": 11.3}, "log10_rate_of_the_fastest_reaction_per_site_per_second": {"r²SCAN+rVV10": [-9.2, -7.5, -6.4], "rev-vdW-DF2": [-9.6, -7.8, -6.7], "optB88-vdW": [-7.5, -6.2, -5.4], "HSE06-D3(BJ)": [-8.6, -7.0, -6.0], "ωB97M-V": [-8.7, -7.1, -6.1], "spread": [2.1, 1.3]}}}, "inhibitor_layers": {"Mo(110)": {"form": "a layer of SiC₆H₁₇N₂ from SiMe₂(NMe₂)₂, held by C–Mo and N–Mo bonds (SiMe₂(NMe₂)₂ → SiC₆H₁₇N₂* + ½ H₂)", "doubts": ["Some of these results are doubtful; see the notes after them."], "molecules_in_the_cell": 3, "molecules_per_nm2": 2.0, "height_Å": 5.6, "bonds_to_the_face": {"C–Mo": {"for_each_molecule": 2.3, "mean_Å": 2.39}, "N–Mo": {"for_each_molecule": 1.7, "mean_Å": 2.5}}, "share_of_the_face_hidden_from_above": 0.94, "widest_opening_from_above_Å": 1.3, "widest_opening_with_one_missing_Å": 5.2, "energy_of_adding_the_first_eV": {"r²SCAN+rVV10": -2.08, "rev-vdW-DF2": -1.85, "optB88-vdW": -1.8, "spread": "0.28 eV (13%)"}, "loss_by_heat": {"equation": "C₆H₁₇N₂Si* → CH₂* + C₅H₁₅N₂Si*", "doubts": ["Only the scission of one of each molecule's Si–C bonds was searched. Its other bonds may part far sooner.", "Some of these results are doubtful; see the notes after them."], "top_eV": {"r²SCAN+rVV10": 0.24, "rev-vdW-DF2": 0.2, "optB88-vdW": 0.29, "spread": "0.09 eV (37%)"}, "reaction_energy_eV": {"r²SCAN+rVV10": -0.36, "rev-vdW-DF2": -0.3, "optB88-vdW": -0.18, "spread": "0.18 eV (50%)"}, "vibrations": "calculated and estimated", "log10_rate_of_crossing_its_top_per_molecule_per_second": {"r²SCAN+rVV10": [10.7, 11.2, 11.5], "rev-vdW-DF2": [11.1, 11.5, 11.7], "optB88-vdW": [10.3, 10.9, 11.2], "spread": [0.8, 0.6, 0.5]}, "notes_on_the_results": {"doubts": ["By r²SCAN+rVV10 at 400 °C its product mostly falls back, so its rate of crossing is an upper limit on its decomposing by this path.", "In C₆H₁₇N₂Si* → CH₂* + C₅H₁₅N₂Si* nothing was followed to the gas. Its products lie where the path ended, which may be far above their lowest places. So the molecule may decompose nearly as fast as it crosses that top."]}}, "notes_on_the_results": {"doubts": ["The program warned of the cell with 4 molecules (density in vacuum)."]}}, "Si₃N₄": {"no_layer": "No layer was built, since by r²SCAN+rVV10 the whole molecule leaves within a second even at 100 °C, and no reaction that was found would leave a lasting product within an hour at 1 kPa and up to 400 °C."}}, "precursor_on_a_full_layer": {"Mo(110)": {"note": "These take the layer as given, though r²SCAN+rVV10 doesn't show it to stay at 250 or 400 or 550 °C.", "cell": "1.54 nm², with 166 atoms in the slab and its layer, 2×2 k-points and a cutoff of 510 eV", "doubts": ["Some of these results are doubtful; see the notes after them."], "not_searched": ["No further reaction was searched, since in the learned potential the precursor reacts freely with the face itself."], "whole_molecule": {"held_by": "the charge that it has traded with the surface, with no bond or hydrogen bond, going by distances", "shortest_distances_Å": {"its Mo to an inhibitor's H": 2.69}, "height_of_its_Mo_above_the_undisturbed_layer's_highest_heavy_atom_Å": 1.2, "bader_charge_of_the_bound_molecule_e": -1.0, "binding_energy_eV": {"r²SCAN+rVV10": -2.78, "rev-vdW-DF2": -2.24, "optB88-vdW": -2.51, "spread": "0.54 eV (19%)"}, "vibrations": "estimated", "desorption": {"log10_prefactor_per_second_at_400_C": 16.8, "log10_rate_constant_per_second": {"r²SCAN+rVV10": [-8.6, -2.9, 0.7], "rev-vdW-DF2": [-3.3, 1.2, 4.0], "optB88-vdW": [-6.0, -0.8, 2.4], "spread": [5.3, 4.1, 3.3]}}}, "fastest_reaction_by_r²SCAN+rVV10_at_400_C": {"doubts": ["Its top is a structure with a sum of its reacting bonds' lengths held where, in DFT's own scan along that, the force on its spring changed sign.", "Some of these results are doubtful; see the notes after them."], "sort": "scission of its Mo–Cl bond", "lengths_at_its_top_Å": {"Mo–Cl, parting": 3.26}, "barrier_eV": "Its top lies below the bound state that is given.", "top_eV": {"r²SCAN+rVV10": -5.55, "rev-vdW-DF2": -4.98, "optB88-vdW": -5.07, "spread": "0.57 eV (10%)"}, "reaction_energy_eV": {"r²SCAN+rVV10": -6.41, "rev-vdW-DF2": -5.94, "optB88-vdW": -6.0, "spread": "0.47 eV (7%)"}, "vibrations": "from the clean face and estimated", "notes_on_the_results": {"doubts": ["A constrained structure stands in for its transition state, so its rate is rough.", "The search moved inhibitors by up to 2.6 Å across the face, and the energies include that. No barrier to those moves was calculated, so the layer may block more than this shows.", "Other bonds changed too, or an inhibitor was pushed up, and the energies include that."]}}, "log10_rate_of_the_fastest_reaction_per_site_per_second": {"r²SCAN+rVV10": [4.1, 4.1, 4.0], "rev-vdW-DF2": [4.1, 4.1, 4.0], "optB88-vdW": [4.1, 4.1, 4.0], "spread": [0.0, 0.0, 0.0]}, "other_reactions": [{"equation": "MoCl₅ → its products* (Mo–Cl parted)", "doubts": ["Some of these results are doubtful; see the notes after them."], "r²SCAN+rVV10": {"reaction_energy_eV": -5.72}, "notes_on_the_results": {"doubts": ["No barrier was found.", "That nothing hinders its way from the gas is the learned potential's finding alone.", "The search moved inhibitors by up to 2.5 Å across the face, and the energies include that. No barrier to those moves was calculated, so the layer may block more than this shows."]}}], "notes_on_the_results": {"doubts": ["The bound precursor is partly or wholly an ion, with no bond to the face or the layer. Such ions repel, so this binding holds only for about one to a cell, and doesn't show that they would fill the sites. No hybrid checked that transfer of charge, which semilocal functionals tend to overstate."]}}}, "precursor_on_a_layer_with_one_molecule_missing": {"Mo(110)": {"note": "These take the layer as given, though r²SCAN+rVV10 doesn't show it to stay at 250 or 400 or 550 °C.", "cell": "1.54 nm², with 140 atoms in the slab and its layer, 2×2 k-points and a cutoff of 510 eV", "doubts": ["Some of these results are doubtful; see the notes after them."], "not_searched": ["No further reaction was searched, since in the learned potential the precursor reacts freely with the face itself."], "whole_molecule": {"held_by": "bonding of its Mo to the face's Mo and bonding of its Cl to the face's Mo", "shortest_distances_Å": {"its Mo to the face's Mo": 2.57}, "height_of_its_Mo_above_the_undisturbed_layer's_highest_heavy_atom_Å": -2.6, "bader_charge_of_the_bound_molecule_e": -2.18, "binding_energy_eV": {"r²SCAN+rVV10": -6.86, "rev-vdW-DF2": -6.37, "optB88-vdW": -6.38, "spread": "0.49 eV (7%)"}, "vibrations": "estimated", "desorption": {"log10_prefactor_per_second_at_400_C": 18.1, "log10_rate_constant_per_second": {"r²SCAN+rVV10": [-46.7, -32.2, -23.1], "rev-vdW-DF2": [-42.0, -28.6, -20.1], "optB88-vdW": [-42.1, -28.6, -20.1], "spread": [4.7, 3.6, 3.0]}}}, "fastest_reaction_by_r²SCAN+rVV10_at_400_C": {"equation": "MoCl₅ → MoCl₄* + Cl*", "doubts": ["Some of these results are doubtful; see the notes after them."], "sort": "scission of its Mo–Cl bond", "reaction_energy_eV": {"r²SCAN+rVV10": -7.25, "rev-vdW-DF2": -6.67, "optB88-vdW": -6.66, "spread": "0.59 eV (8%)"}, "vibrations": "from the clean face and estimated", "notes_on_the_results": {"doubts": ["No barrier was found on the path to its product, so its rate is an upper limit.", "That nothing hinders its way from the gas is the learned potential's finding alone.", "Other bonds changed too, or an inhibitor was pushed up, and the energies include that."]}}, "log10_rate_of_the_fastest_reaction_per_site_per_second": {"r²SCAN+rVV10": [4.1, 4.1, 4.0], "rev-vdW-DF2": [4.1, 4.1, 4.0], "optB88-vdW": [4.1, 4.1, 4.0], "spread": [0.0, 0.0, 0.0]}, "other_reactions": [{"equation": "MoCl₅ → its products* (Mo–Cl parted)", "doubts": ["Some of these results are doubtful; see the notes after them."], "r²SCAN+rVV10": {"reaction_energy_eV": -7.25}, "notes_on_the_results": {"doubts": ["No barrier was found.", "That nothing hinders its way from the gas is the learned potential's finding alone."]}}], "notes_on_the_results": {"doubts": ["The search moved inhibitors by up to 2.3 Å across the face, and the energies include that. No barrier to those moves was calculated, so the layer may block more than this shows."]}}}, "comparison": {"about": "These are calculated steps on ideal slabs, and no forecast of whether or where a film grows, even where the methods agree. A rule that we built on such steps called 22 of 50 published cases of selective deposition rightly (44%), where always saying “no selectivity” gets 25. What follows comes from the same states as the rates above. The precursor's uptake is how often an empty site gains it for at least a second. Where the bound molecule stays that long, every collision is assumed to count, less any that a calculated saddle before that state turns back. Otherwise it's the collisions times the chance of its likeliest reaction that leaves its central atom there. It has a range where a product can fall back or carry that atom off, or where the whole molecule, if it ignored its neighbours, would fill most sites but leaves within a second, as the further step that uses that state up takes a second or no time. Where r²SCAN+rVV10 has a by-product leave within that second, its calculated exit is the further step, and gives no range. By our own criterion the inhibitor stays where a lone molecule takes the layer's form within 100 s at 100 Pa, and then can't return to the gas within a second. A form that loses an H to a metal, or an acidic one to a bare metallic nitride's N or a metal's adsorbed O (whose hop to the metal is assumed), stays instead unless it's over 0.2 eV uphill in free energy, with that H adsorbed or gone as H₂ at 0.1 Pa, and always where we lack the H's energy. The layer is then taken to be complete, unless heat removes one of its molecules, or takes one over the top of a scission on a metal (other than a β hydrogen's), within a second, which may only thin it, and the precursor then has no rate. Nor has it where a form that wouldn't last crosses such a top, or loses one of two fragments other than H, sooner than it returns to the gas. Otherwise, where no form stays the surface is taken to be clean, though a few molecules may still break there, and where only another form does, whose layer wasn't calculated, the precursor has no rate. A layer is full by our own cut-off on what a further molecule gains, and a missing molecule's site is as it was before the inhibitor came. Further bonds, cross-links and reactions of a molecule's leftover ligands are left out, and only a few sorts of loss were searched. A form that has given off a by-product is assumed not to return, though on a hydroxylated oxide it might, by taking a neighbouring OH's proton.", "the_inhibitor's_fate": {"Mo(110)": {"note": "These leave out a possible way of decomposing, which wasn't searched.", "r²SCAN+rVV10": ["thins or decomposes", "thins or decomposes", "thins or decomposes"], "rev-vdW-DF2": ["thins or decomposes", "thins or decomposes", "thins or decomposes"], "optB88-vdW": ["thins or decomposes", "thins or decomposes", "thins or decomposes"]}, "Si₃N₄": {"r²SCAN+rVV10": ["reacts too slowly to stay", "reacts too slowly to stay", "reacts too slowly to stay"], "rev-vdW-DF2": ["reacts too slowly to stay", "reacts too slowly to stay", "reacts too slowly to stay"], "optB88-vdW": ["reacts too slowly to stay", "reacts too slowly to stay", "reacts too slowly to stay"], "HSE06-D3(BJ)": ["reacts too slowly to stay", "reacts too slowly to stay", "reacts too slowly to stay"], "ωB97M-V": ["reacts too slowly to stay", "reacts too slowly to stay", "reacts too slowly to stay"]}}, "log10_of_the_precursor's_uptake_on_Mo(110)_over_that_on_Si₃N₄": {"without the inhibitor": {"r²SCAN+rVV10": [0.0, 0.1, 0.5], "rev-vdW-DF2": [0.0, 0.5, "0.4 to 1.4"], "optB88-vdW": [0.0, 0.0]}}, "at_400_C": {"the inhibitor": "By r²SCAN+rVV10, on Mo(110) the inhibitor thins or decomposes, and on Si₃N₄ it reacts too slowly to stay. On Mo(110) heat breaks up a better-held molecule of the layer in very roughly 10^-11 s (C₆H₁₇N₂Si* → CH₂* + C₅H₁₅N₂Si*, -0.4 eV), though its fragments may rejoin. What that leaves can differ from the calculated gap.", "without the inhibitor": "By r²SCAN+rVV10, on Mo(110) the precursor binds by 6.8 eV and stays, and is assumed to be taken up at every collision, which is an upper limit, as any barrier on its way in is left out. On Si₃N₄ the precursor is taken up by reacting (N–H* + MoCl₅ → N–MoCl₄* + HCl), at about 10^4 s⁻¹. On Si₃N₄ that uptake is an empty site's, but most sites hold the whole molecule, and so react at about 10^2 s⁻¹. Its calculated uptake is within tenfold on the two by all 3 methods. It's over 1 s⁻¹ on both by all 3 methods."}}, "run_times": {"about": "Measured hours of all the calculations that this pair draws on, most of which other records share. A card is a GPU.", "programs": ["dft", "dft", "PET-MAD-S 1.6.0", "simple-dftd3 1.7"], "r²SCAN+rVV10": {"core_hours": 1155.42, "card_hours": 1.32}, "rev-vdW-DF2": {"core_hours": 85.36}, "optB88-vdW": {"core_hours": 90.73}, "HSE06-D3(BJ)": {"core_hours": 0.07, "card_hours": 0.09}, "ωB97M-V": {"core_hours": 0.09, "card_hours": 0.05}, "searches, and other runs": {"core_hours": 296.86, "card_hours": 0.12}}}